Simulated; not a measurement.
{"formula": "SrYb2O4", "space_group": "Pnma", "property": "magnetic ground state among collinear orders", "method": {"name": "r²SCAN", "program": "dft", "known_error": "On compounds of Ce, Yb and the actinides in our tests, it told rightly whether a magnet has a net moment or is an antiferromagnet in 29 of 41, and gave moments to 30 of 43 that have no magnetic order. Its competing phases and elements may have used any of our builds. Put on one zero, their energies agreed within 0.13 meV per atom in nine of ten, but about one magnetic run in fifty ended in another state."}, "notes": ["The moments are spins alone, and a site's is that within a sphere whose radius is about 0.4 of its atom's shortest bond.", "A label such as Yb1 counts that element's sites, in the structure's order.", "The values with spin–orbit coupling rest on a further run, with no atom moved and the spins started along c. All the others leave it out.", "r²SCAN binds trivalent Yb too weakly, by about 0.6 eV for each Yb atom beyond its usual error, and divalent YbCl₂ by 0.4, in our tests against measurement. It also puts Yb's filled 4f levels too high, which narrows the gap of a compound of divalent Yb or closes it.", "The ground state's band edges weren't searched for again with spin–orbit coupling, so its gap with that may be too wide. The ground state's two gaps alone don't show whether spin–orbit coupling has inverted the bands.", "Beside the open 4f shell of trivalent Ce, Eu or Yb, the gap in r²SCAN usually opens at the 4f levels, and was 4 to 8 times too narrow in our tests on five oxides.", "With spin–orbit coupling a gap in r²SCAN is usually too narrow, unless the bands are inverted, so it needn't be nearer the real one than the gap without."], "caution": "Some of these results are doubtful; see the notes after them.", "values": {"magnetic_order": "ferromagnetic", "kind_of_order_is_decided_in_this_method": false, "net_moment_μB_per_formula_unit": 2.0, "magnetisation_T": 0.24, "site_moments_μB": {"Yb1": 0.92, "Yb2": 0.93, "O1": 0.04, "O3": 0.04, "O4": 0.04}, "with_spin_orbit": {"sizes_of_spin_moments_μB": {"Yb": 0.85}, "net_spin_moment_μB_per_formula_unit": 1.83}, "without_it_on_the_same_k_points": {"sizes_of_spin_moments_μB": {"Yb": 0.92}, "net_spin_moment_μB_per_formula_unit": 2.0}, "list_of_orders": [{"order": "parallel spins", "energy_meV_per_magnetic_atom": 0}, {"order": "spins opposed in none of the Yb1–Yb1 pairs at 3.35 Å, half of the Yb2–Yb2 pairs at 3.44 Å, 1/4 of the Yb1–Yb2 pairs at 3.84 Å and none of the Yb1–Yb1 pairs at 5.94 Å", "energy_meV_per_magnetic_atom": 0.1}, {"order": "spins opposed in none of the Yb1–Yb1 pairs at 3.35 Å, none of the Yb2–Yb2 pairs at 3.44 Å, half of the Yb1–Yb2 pairs at 3.84 Å and half of the Yb1–Yb1 pairs at 5.94 Å", "energy_meV_per_magnetic_atom": 0.1}, {"order": "spins opposed in all of the Yb1–Yb1 pairs at 3.35 Å, half of the Yb2–Yb2 pairs at 3.44 Å, half of the Yb1–Yb2 pairs at 3.84 Å and none of the Yb1–Yb1 pairs at 5.94 Å", "energy_meV_per_magnetic_atom": 0.3}]}, "structure": {"cell": {"a": 9.946, "b": 3.354, "c": 11.777}, "sites": [["Sr", "4c", 0.2464, 0.25, 0.1509], ["Yb", "4c", 0.074, 0.25, 0.3877], ["Yb", "4c", 0.079, 0.25, 0.8912], ["O", "4c", 0.0751, 0.25, 0.5757], ["O", "4c", 0.2909, 0.25, 0.8269], ["O", "4c", 0.3771, 0.25, 0.5196], ["O", "4c", 0.4802, 0.25, 0.2834]], "relaxed_in": "r²SCAN", "starting_structure": "a measured one from the Crystallography Open Database"}, "measured": ["The measured magnetic order is antiferromagnetic, in a commensurate, noncollinear pattern, by neutron scattering, on a single crystal, at low temperature (quoted by Wu et al., arXiv:2006.14754, 2020).", "A real order can be non-collinear, or repeat over a longer distance than any of the few arrangements that are calculated."], "ground_state": {"method": "r²SCAN", "program": "dft", "energy_above_hull_meV_per_atom": 0}, "notes_on_the_results": {"notes": ["By their coarse meshes of k-points, the list's energies can be several meV off.", "The lowest orders that were compared lie within 1 meV per magnetic atom of each other, so in this method the crystal would order only below about 10 K, if at all, unless other pairs of spins couple more strongly.", "The magnetic order is undecided, since the lowest states are too close to rank with confidence. One of them has a net moment of 1.5 μB per formula unit, and the values are for another.", "This is the lowest state found from 54 collinear starts. The list's distances and energies, per Yb, are from rougher runs with fewer k-points, on the structure relaxed from parallel spins. With the full k-points, and relaxed only where that promised a gain, the best other state lies 0.1 meV per Yb higher. In the rougher runs, an opposed order at +0.4 meV per Yb has a gap in r²SCAN that is 0.21 eV wider than parallel spins'. The list leaves out further states, from +0.1 up."]}}